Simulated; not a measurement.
{"formula": "BaAg2TiF8", "space_group": "P2/m", "property": "Seebeck coefficient against doping and temperature", "of": {"carriers": "electrons"}, "method": {"name": "Boltzmann equation at a constant relaxation time, on r²SCAN's bands with spin–orbit coupling", "program": "The DFT code and BoltzTraP2 26.3.1", "known_error": "In our only tests with gaps over 1 eV in r²SCAN, on three oxides and TiCoSb, whose gaps reach 2.2 eV, it fell short of all 14 measured coefficients, typically by a third."}, "notes": ["BoltzTraP2 interpolated the bands from 79 k-points that symmetry leaves distinct, and misses further points near the edges by about 1 meV.", "Each mass is that of one parabolic band with as many electrons and the same conductivity or Seebeck coefficient.", "The values without an axis are for grains of all orientations side by side. In so low a symmetry the axes are the conductivity's principal ones, which are found anew at each doping and temperature.", "While one sign of carrier conducts, the coefficient depends on how the relaxation time changes with energy, and not on its length. The second set of values has scattering in proportion to the density of states, which in doped crystals missed measurements by more, nearly always falling short, and sometimes had the wrong sign.", "Doping only moves the Fermi level in the static crystal's bands, which is crude at 10²¹ per cm³. Phonon drag and polarons are left out, and whether the crystal can be so doped or so heated isn't calculated.", "The remaining notes are on the crystal's structure and ground state.", "r²SCAN puts Cu's and Ag's filled d levels too high, so such a compound's gap is typically 1 to 2 eV too narrow, and can close."], "caution": "Some of these results are doubtful; see the notes after them.", "values": {"net_doping_per_cm3": [1e+18, 1e+19, 1e+20, 1e+21], "seebeck_coefficient_microvolt_per_K": {"300 K": [-712, -514, -317, -135], "600 K": [-796, -597, -399, -204], "900 K": [-834, -636, -438, -240]}, "seebeck_coefficient_with_scattering_by_density_of_states_microvolt_per_K": {"300 K": [-640, -442, -246, -66], "600 K": [-738, -539, -341, -146], "900 K": [-787, -588, -390, -192]}, "seebeck_coefficient_by_axis_microvolt_per_K": {"best conducting": {"300 K": [-721, -523, -326, -140], "600 K": [-796, -598, -400, -203], "900 K": [-836, -638, -439, -242]}, "second": {"300 K": [-705, -507, -310, -125], "600 K": [-800, -601, -404, -211], "900 K": [-843, -644, -446, -248]}, "third": {"300 K": [-706, -508, -313, -141], "600 K": [-788, -590, -391, -195], "900 K": [-818, -620, -421, -222]}}, "conductivity_over_relaxation_time_1e18_per_ohm_m_s": {"300 K": [0.0029, 0.029, 0.28, 2.2], "600 K": [0.0013, 0.013, 0.13, 1.1], "900 K": [0.0008, 0.008, 0.079, 0.73]}, "conductivity_over_relaxation_time_by_axis_1e18_per_ohm_m_s": {"best conducting": {"300 K": [0.0036, 0.036, 0.35, 2.9], "600 K": [0.0017, 0.017, 0.17, 1.5], "900 K": [0.001, 0.01, 0.1, 0.94]}, "second": {"300 K": [0.003, 0.03, 0.29, 2.2], "600 K": [0.0013, 0.013, 0.13, 1.2], "900 K": [0.00084, 0.0084, 0.083, 0.77]}, "third": {"300 K": [0.0021, 0.021, 0.2, 1.5], "600 K": [0.00092, 0.0091, 0.09, 0.79], "900 K": [0.00052, 0.0052, 0.052, 0.47]}}, "fermi_level_above_the_conduction_band_bottom_eV": {"300 K": [-0.16, -0.1, -0.04, 0.03], "600 K": [-0.39, -0.27, -0.15, -0.03], "900 K": [-0.64, -0.46, -0.28, -0.1]}, "conductivity_mass_in_electron_masses": {"300 K": [9.8, 9.8, 10, 13], "600 K": [21, 21, 22, 25], "900 K": [35, 35, 36, 39]}, "seebeck_mass_in_electron_masses": {"300 K": [5.4, 5.4, 5.4, 5.3], "600 K": [5.2, 5.2, 5.2, 5.0], "900 K": [4.7, 4.7, 4.7, 4.5]}, "highest_power_factor_over_relaxation_time_1e10_W_per_m_K2_s": {"300 K": 4.4, "600 K": 4.7, "900 K": 4.2}, "doping_at_that_power_factor_per_cm3": {"300 K": 5e+20, "600 K": 1e+21, "900 K": 1e+21}, "seebeck_coefficient_at_that_power_factor_microvolt_per_K": {"300 K": -181, "600 K": -204, "900 K": -240}, "gap_of_these_bands_eV": 2.13}, "structure": {"cell": {"a": 4.525, "b": 7.607, "c": 5.509, "beta": 96.06}, "sites": [["Ag", "2i", 0, 0.2541, 0], ["Ba", "1g", 0.5, 0, 0.5], ["Ti", "1h", 0.5, 0.5, 0.5], ["F", "2m", 0.0209, 0, 0.7538], ["F", "2n", 0.1547, 0.5, 0.2824], ["F", "4o", 0.3648, 0.3182, 0.6931]], "relaxed_in": "r²SCAN", "starting_structure": "a calculated one from the Alexandria database"}, "ground_state": {"method": "r²SCAN", "program": "dft", "energy_above_hull_meV_per_atom": 79, "magnetic_order": "none"}, "notes_on_the_results": {"notes": ["The electrons are so heavy that they may hop rather than move in bands, which the calculation assumes.", "The bands have a gap of 2.13 eV, against a gap of 2.18 eV without spin–orbit coupling.", "Within 0.3 eV of their bottom, the conduction bands have minima at the zone-boundary point k = (0.5, 0, −0.5) (one valley), at Γ (one valley, 0.08 eV higher), at the zone-boundary point k = (0.5, 0.5, 0) (one valley, 0.16 eV higher) and at the zone-boundary point k = (0.5, 0, 0) (one valley, 0.20 eV higher). Here k is in the reciprocal axes of the conventional cell. Valleys with a barrier of under 15 meV between them count as one.", "The highest power factor is sought among the dopings of 10¹⁷ to 10²¹ per cm³ that give the coefficient the carriers' own sign, and leave the Fermi level within 0.5 eV of the gap. At 600 and 900 K it is still rising at one of those limits."]}, "run_times": {"this_property": ["r²SCAN+SOC single point with band energies, 2 runs (12 atoms, 48 k-points): 12 s (bands at 49 k-points) and 35 s (bands at 70 k-points) on 16 vCPUs.", "BoltzTraP2, band interpolation and Boltzmann transport (12 atoms, 10 bands, 79 irreducible k-points): 4 s on 4 vCPUs (Intel Xeon).", "BoltzTraP2, band interpolation and search for valleys (12 atoms, 10 bands, 79 irreducible k-points): 2 s on 4 vCPUs (Intel Xeon).", "Together these used 13 vCPU-minutes."]}}